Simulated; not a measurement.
{"material": "amorphous SiO₂/largely crystalline HfO₂ with an oxide layer of Hg, at 3.6×10¹⁴ cations/cm²", "family": "thinner and thicker dipole layers between amorphous silica and largely crystalline hafnia", "design": {"dopant": "Hg", "codopant": null, "share": 50, "cations": 4}, "added_cations_1e14_per_cm2": {"Hg": 3.63}, "method": "Learned potentials made this structure. NEP89 quenched the two films, and PET-MAD relaxed them, and then, with every mass set to 25 u, melted the middle of the stack at 5000 K, held it at 3200 K for 4.5 ps, cooled it to 1400 K in 9 ps and then to 100 K, and relaxed it. r²SCAN at 500 eV (PAW, Γ point, dipole correction) then relaxed it for up to 12 steps, towards 0.12 eV/Å. Atoms tagged 0 stayed where the potentials put them, and those tagged 2 moved as one body. The undoped stacks' and crystalline oxides' values were calculated beforehand in the DFT code, with the same PAW files. A threshold shift is the vacuum step of a blank, which is the same stack with a layer of HfO₂, less this stack's. The blank's layer has as many cations as this one. What HSE06 adds to the blank is taken from a blank with eight. No cell was tested for whether bonds still join the silica to the hafnia.", "check_against_measurements": "At this dose the method failed its check. With La, Al and Y, mean shifts from the blank were 0.165 V off, where predicting no shift gives 0.166, though the three came out in the measured order. From the stack with no layer, which wasn't the check's zero, they were 0.05 V off. The measured values were interpolated or scaled from other doses, and the other elements and quantities are unchecked at this one. No measured shift was compared for Hg.", "limits": "There is no silicon channel, gate metal or fixed charge, and the layer was put at the interface by hand. The potentials have no explicit long-range electrostatics. PET-MAD's energies favour large dipoles more than r²SCAN's do, so it probably exaggerates differences between layers. The slab's free faces can set its gap. The melt's height is fixed by an assumed volume for each oxide, which the added thickness mostly repeats.", "note": "This is one small glass. Its step scatters from glass to glass by 0.6 to 1.2 V, depending on the layer, so only the mean of many is a prediction. A state's shares are as the DFT code divides it among the atoms, and another division would give other shares.", "zero_of_the_shifts": "The blank only adds HfO₂ to HfO₂, which should shift nothing, yet its vacuum step lies 0.21 ± 0.05 V from that of the stack with no layer, for an unknown cause. So the zero of these shifts is unsure by about that much, and those from the blank were mostly more negative than the measured ones.", "threshold_shift_of_all_cells_V": {"mean": -0.625, "standard_error": 0.087, "cells": 96, "mean_from_the_stack_with_no_layer": -0.365}, "r2SCAN": {"vacuum_step_hafnia_less_silica_eV": -1.605, "slab_gap_eV": 2.776, "highest_filled_state_shares": {"Si": 0.01, "O": 0.72, "Hf": 0.02, "Hg": 0.24}, "lowest_empty_state_shares": {"Si": 0.01, "O": 0.48, "Hf": 0.04, "Hg": 0.47}, "threshold_shift_V": -0.088, "largest_force_left_eV_per_angstrom": 0.043, "dopants": {"Hg": {"effective_coordination_number": 2.38, "oxygen_bond_angstrom": 2.052, "share_of_its_oxygens_on_Si": 0.43, "share_of_its_oxygens_on_Hf": 0.57}}, "Si_O_Si_bridges": 44, "oxygens_on_one_Si": 8, "O_O_bonds": 0}, "structure_from_the_learned_potentials": {"cell_angstrom": [10.5, 10.5, 28.0], "elements": "Si Si O O O Si O Si Si O O Si O O Si O O O O O O Si O O Si Si Si Si O O O Si O O O O Si O Si O O O O O Si O O O Si O O Si O Si O O Si O O O Si O Si O O O O O Si O Si O Hf O Hf O O O O O O O O O Hf Hf Hf Hf O O O O O O O Hf Hf Hf O O O O O Hf Hf O O O O Hf O Hf O O O Hf O Hf Hf O Hf O O Hf O O O O Hf Hf Hf O Hf O O O O O Hf O Hf O O O Hg O Hg O Hg O Hg O", "tags": "11010011101110000100101101000010011000100000001101111100010111110011101111111111112121212122211211222122222122221212212212121221212111212111122211111111", "positions_angstrom": [[8.111, 4.853, 14.784], [5.753, 7.551, 9.634], [6.332, 1.3, 5.307], [6.646, 1.298, 12.997], [5.314, 8.679, 8.515], [4.929, 1.329, 6.161], [4.343, 2.137, 11.977], [7.326, 2.886, 10.09], [2.839, 5.065, 14.336], [9.841, 3.925, 7.034], [7.398, 3.479, 11.594], [0.916, 7.349, 15.127], [1.352, 3.294, 11.525], [1.359, 10.039, 5.554], [8.41, 9.022, 7.501], [3.289, 8.158, 5.734], [5.456, 6.79, 6.53], [8.322, 1.578, 10.06], [3.045, 9.826, 7.747], [9.927, 9.384, 7.072], [4.508, 6.623, 10.134], [8.284, 3.799, 7.496], [2.904, 2.046, 9.798], [1.813, 6.01, 15.188], [10.483, 0.13, 6.199], [9.576, 6.571, 12.67], [7.74, 1.018, 6.082], [6.879, 6.454, 7.225], [4.402, 2.863, 6.241], [0.426, 1.409, 7.069], [0.432, 0.98, 10.737], [3.821, 6.833, 6.513], [3.861, 0.31, 5.471], [6.896, 5.187, 15.824], [7.783, 3.386, 14.179], [8.003, 7.577, 6.896], [0.567, 2.962, 7.46], [3.082, 6.84, 7.992], [1.366, 2.266, 10.278], [7.867, 2.301, 7.068], [8.279, 9.181, 9.093], [9.19, 0.723, 5.328], [6.716, 6.516, 8.844], [3.444, 5.372, 5.887], [4.472, 10.071, 8.52], [1.948, 3.514, 6.886], [1.966, 8.566, 15.11], [4.48, 0.118, 10.051], [2.856, 9.693, 6.117], [8.348, 5.897, 13.522], [5.752, 2.483, 9.816], [3.423, 5.807, 9.204], [6.606, 8.263, 10.829], [9.347, 0.962, 11.161], [8.104, 3.951, 9.088], [0.556, 2.949, 9.079], [3.469, 4.04, 6.836], [7.607, 0.086, 16.922], [7.447, 10.14, 6.863], [10.48, 7.36, 13.784], [7.708, 2.496, 12.86], [4.407, 5.374, 14.521], [1.503, 4.906, 11.566], [0.042, 5.52, 11.89], [3.98, 4.497, 8.341], [5.157, 0.792, 7.695], [2.17, 5.435, 10.163], [8.795, 9.964, 11.481], [4.408, 1.723, 10.439], [7.414, 4.981, 6.8], [8.192, 8.685, 10.677], [8.993, 7.482, 11.438], [7.659, 6.746, 18.595], [9.456, 7.992, 18.989], [7.683, 1.407, 18.539], [1.038, 4.892, 17.787], [9.385, 0.19, 18.674], [7.724, 2.991, 17.192], [0.102, 7.466, 16.587], [0.736, 10.049, 17.144], [6.072, 5.515, 18.531], [9.483, 2.647, 19.072], [2.42, 9.599, 22.684], [5.906, 8.0, 19.009], [2.418, 2.915, 21.159], [2.488, 3.635, 17.039], [5.918, 8.164, 21.164], [9.284, 9.322, 17.119], [4.168, 6.76, 20.678], [5.921, 2.767, 19.008], [9.42, 9.595, 22.689], [7.668, 9.282, 20.872], [2.418, 1.539, 22.631], [9.321, 9.719, 15.071], [9.486, 4.704, 15.607], [4.17, 0.25, 22.256], [2.742, 9.675, 16.638], [9.695, 3.834, 17.376], [2.419, 6.789, 22.634], [0.668, 9.282, 20.868], [0.671, 6.762, 20.677], [0.669, 2.411, 17.002], [0.668, 4.032, 20.866], [5.918, 2.916, 21.159], [7.67, 0.248, 22.257], [2.416, 4.347, 22.685], [7.667, 6.762, 20.678], [3.819, 5.14, 17.463], [4.167, 1.511, 20.675], [7.669, 5.499, 22.257], [0.671, 1.51, 20.673], [9.419, 2.915, 21.158], [9.187, 5.464, 18.486], [5.92, 4.344, 22.688], [5.977, 0.205, 18.835], [4.168, 5.499, 22.259], [7.67, 1.511, 20.674], [5.97, 9.324, 17.234], [0.669, 5.498, 22.256], [9.419, 6.786, 22.631], [0.759, 1.108, 18.567], [4.169, 4.033, 20.871], [2.324, 7.493, 18.946], [9.419, 8.165, 21.163], [4.129, 8.153, 17.108], [4.172, 9.285, 20.867], [9.419, 1.535, 22.627], [4.484, 0.174, 16.784], [2.42, 8.165, 21.162], [4.295, 1.346, 18.523], [0.67, 0.25, 22.255], [4.352, 2.708, 16.961], [4.21, 6.756, 18.533], [2.481, 2.639, 18.942], [5.918, 9.593, 22.693], [5.91, 8.976, 15.15], [9.419, 4.345, 22.686], [2.449, 0.738, 15.17], [5.896, 4.019, 17.226], [2.619, 0.115, 18.554], [0.509, 6.674, 18.491], [5.92, 1.533, 22.626], [7.669, 4.033, 20.869], [5.916, 6.784, 22.634], [3.477, 1.439, 13.595], [2.503, 5.251, 12.766], [0.486, 0.316, 14.64], [7.664, 7.992, 17.06], [7.435, 10.294, 14.168], [2.546, 3.621, 15.007], [5.224, 7.174, 14.67], [9.203, 1.812, 12.551]]}, "structure_after_r2SCAN": {"cell_angstrom": [10.5, 10.5, 28.0], "elements": "Si Si O O O Si O Si Si O O Si O O Si O O O O O O Si O O Si Si Si Si O O O Si O O O O Si O Si O O O O O Si O O O Si O O Si O Si O O Si O O O Si O Si O O O O O Si O Si O Hf O Hf O O O O O O O O O Hf Hf Hf Hf O O O O O O O Hf Hf Hf O O O O O Hf Hf O O O O Hf O Hf O O O Hf O Hf Hf O Hf O O Hf O O O O Hf Hf Hf O Hf O O O O O Hf O Hf O O O Hg O Hg O Hg O Hg O", "tags": "11010011101110000100101101000010011000100000001101111100010111110011101111111111112121212122211211222122222122221212212212121221212111212111122211111111", "positions_angstrom": [[8.406, 5.13, 14.707], [5.769, 7.555, 9.64], [6.332, 1.3, 5.307], [6.654, 1.535, 13.315], [5.314, 8.679, 8.515], [4.929, 1.329, 6.161], [4.525, 2.258, 11.856], [7.261, 2.916, 10.042], [3.227, 5.295, 14.1], [9.841, 3.925, 7.034], [7.236, 3.535, 11.535], [1.324, 7.61, 14.916], [1.37, 3.346, 11.528], [1.359, 10.039, 5.554], [8.41, 9.022, 7.501], [3.289, 8.158, 5.734], [5.456, 6.79, 6.53], [8.256, 1.611, 10.04], [3.045, 9.826, 7.747], [9.927, 9.384, 7.072], [4.515, 6.631, 10.13], [8.284, 3.799, 7.496], [2.876, 2.033, 9.818], [2.252, 6.294, 14.944], [10.483, 0.13, 6.199], [9.82, 6.799, 12.608], [7.74, 1.018, 6.082], [6.879, 6.454, 7.225], [4.402, 2.863, 6.241], [0.426, 1.409, 7.069], [0.378, 1.04, 10.784], [3.821, 6.833, 6.513], [3.861, 0.31, 5.471], [7.32, 5.534, 15.863], [7.848, 3.762, 14.06], [8.003, 7.577, 6.896], [0.567, 2.962, 7.46], [3.082, 6.84, 7.992], [1.347, 2.293, 10.301], [7.867, 2.301, 7.068], [8.279, 9.181, 9.093], [9.19, 0.723, 5.328], [6.716, 6.516, 8.844], [3.444, 5.372, 5.887], [4.472, 10.071, 8.52], [1.948, 3.514, 6.886], [2.349, 8.854, 14.919], [4.488, 0.14, 10.043], [2.856, 9.693, 6.117], [8.586, 6.248, 13.521], [5.725, 2.515, 9.644], [3.442, 5.815, 9.189], [6.651, 8.242, 10.838], [9.283, 1.062, 11.163], [8.104, 3.951, 9.088], [0.556, 2.949, 9.079], [3.469, 4.04, 6.836], [8.058, 0.287, 16.749], [7.447, 10.14, 6.863], [10.829, 7.604, 13.616], [7.654, 2.716, 12.872], [4.795, 5.643, 14.13], [1.589, 4.951, 11.518], [0.176, 5.63, 11.89], [3.98, 4.497, 8.341], [5.157, 0.792, 7.695], [2.147, 5.437, 10.067], [8.695, 10.075, 11.5], [4.424, 1.762, 10.352], [7.414, 4.981, 6.8], [8.213, 8.75, 10.676], [9.179, 7.637, 11.36], [8.093, 6.911, 18.378], [9.897, 8.185, 18.791], [8.13, 1.607, 18.346], [1.49, 5.114, 17.536], [9.823, 0.395, 18.511], [8.16, 3.199, 17.022], [0.533, 7.678, 16.39], [1.178, 10.221, 17.032], [6.486, 5.699, 18.462], [9.946, 2.855, 18.866], [2.875, 9.809, 22.482], [6.354, 8.2, 18.799], [2.873, 3.125, 20.957], [2.938, 3.824, 16.844], [6.372, 8.374, 20.962], [9.731, 9.52, 16.97], [4.623, 6.97, 20.476], [6.362, 2.966, 18.831], [9.874, 9.805, 22.487], [8.123, 9.492, 20.67], [2.872, 1.748, 22.429], [9.793, 9.984, 14.913], [9.843, 4.838, 15.376], [4.625, 0.459, 22.054], [3.178, 9.832, 16.523], [10.136, 4.035, 17.166], [2.874, 6.999, 22.432], [1.123, 9.492, 20.666], [1.126, 6.971, 20.475], [1.104, 2.611, 16.803], [1.123, 4.242, 20.664], [6.373, 3.125, 20.957], [8.124, 0.458, 22.055], [2.871, 4.557, 22.483], [8.122, 6.972, 20.476], [4.29, 5.331, 17.256], [4.622, 1.721, 20.473], [8.124, 5.708, 22.055], [1.126, 1.72, 20.471], [9.874, 3.124, 20.956], [9.647, 5.664, 18.276], [6.375, 4.553, 22.486], [6.432, 0.409, 18.655], [4.623, 5.709, 22.057], [8.125, 1.72, 20.472], [6.418, 9.505, 17.044], [1.124, 5.708, 22.054], [9.874, 6.995, 22.429], [1.198, 1.318, 18.388], [4.624, 4.243, 20.668], [2.772, 7.709, 18.724], [9.874, 8.374, 20.961], [4.589, 8.309, 16.898], [4.627, 9.495, 20.665], [9.874, 1.744, 22.425], [4.917, 0.341, 16.635], [2.875, 8.375, 20.959], [4.743, 1.528, 18.337], [1.124, 0.459, 22.053], [4.805, 2.896, 16.779], [4.666, 6.946, 18.341], [2.922, 2.848, 18.746], [6.373, 9.803, 22.491], [6.339, 9.172, 14.99], [9.874, 4.555, 22.484], [2.887, 1.017, 15.222], [6.309, 4.224, 17.126], [3.064, 0.318, 18.41], [0.955, 6.877, 18.285], [6.375, 1.743, 22.424], [8.124, 4.243, 20.667], [6.371, 6.994, 22.432], [3.905, 1.609, 13.597], [2.728, 5.325, 12.57], [0.947, 0.629, 14.604], [8.125, 8.194, 16.879], [7.898, 10.585, 14.161], [2.99, 3.872, 14.834], [5.607, 7.419, 14.438], [9.118, 1.991, 12.496]]}, "run_times": ["melt and quench of 2 cells with the learned potential PET-MAD, 64 runs (152 atoms): 1,968 to 5,319 s each on 4 vCPUs (AMD EPYC, Intel Xeon).", "r²SCAN relaxation, 122 runs (152 atoms): 125 to 1,780 s each on 16 vCPUs (AMD EPYC, Intel Xeon).", "HSE06 single point, 4 runs (152 atoms): 335 to 426 s each on 16 vCPUs (AMD EPYC)."]}